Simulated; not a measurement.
{"formula": "TlAgBaCl6", "space_group": "P312", "property": "Bader charges", "method": {"name": "r²SCAN+rVV10, with Bader's analysis of the density", "program": "our DFT code", "known_error": "In our tests on over 100 crystals, our DFT code's and VASP's mean charges of an element differed by 0.01 e in the median, and by about 0.3 e at most, in perchlorates, where our DFT code's match a calculation with all the electrons."}, "notes": ["A Bader charge is not an oxidation state: in a salt it's usually smaller, and in an alloy it also counts how the atoms share the space.", "Our own script averages the atoms' charges, and gives any maximum of the density on a bond between two like atoms of a non-metal or metalloid to those atoms.", "The values leave out spin–orbit coupling.", "The remaining notes are on the crystal's structure and ground state.", "r²SCAN+rVV10 puts Cu's and Ag's filled d levels too high, so such a compound's gap is typically 1 to 2 eV too narrow, and can close."], "structure": {"cell": {"a": 6.88, "c": 6.513}, "sites": [["Tl", "1a", 0, 0, 0], ["Ag", "1c", "1/3", "2/3", 0], ["Ba", "1f", "2/3", "1/3", 0.5], ["Cl", "6l", 0.0268, 0.3208, 0.7677]], "relaxed_in": "r²SCAN+rVV10", "starting_structure": "a calculated one from the Alexandria database"}, "values": {"mean_charges_e": {"Tl": 1.42, "Ag": 0.64, "Ba": 1.65, "Cl": -0.62}, "mean_basin_volumes_Å3": {"Tl": 17.6, "Ag": 19.1, "Ba": 28.3, "Cl": 32.8}}, "ground_state": {"method": "r²SCAN+rVV10", "program": "our DFT code", "energy_above_hull_meV_per_atom": 51, "magnetic_order": "none"}, "notes_on_the_results": {"notes": ["The remaining notes are on the crystal's structure and ground state.", "The crystal's relaxation began in space group C2 with 9 atoms in the primitive cell, and ended within 0.03 Å of the higher symmetry of space group P312."]}, "run_times": {"this_property": ["Our DFT code, r²SCAN+rVV10 single point with Bader charges (9 atoms, 144 k-points): 42 s on 4 vCPUs (Intel Xeon)."]}}